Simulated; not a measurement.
{"film": "amorphous In–Ga–Zn oxide (In:Ga:Zn = 2:3:1)", "defect": "one added H", "method": "Plane-wave PAW DFT in VASP 6.6.1, with the potentials In_d, Ga_d_GW, Zn, O and H, at 450 eV, in a periodic amorphous cell of about 72 metal atoms, made self-consistent at the one k-point (¼, ¼, ¼). Each run begins with a rough one in PBEsol, which in a charged cell gives a BRMIX warning, as it starts from neutral atoms. Every run is a single point at a structure that r²SCAN relaxed in our DFT code, in a cell that a learned potential had quenched. A defect's structure is a minimum from a search about one site. It needn't be the lowest there, nor its charge the stable one. The cell has one defect for about 100 O, and a uniform background cancels any charge. Its O are matched to the perfect film's by the least movement, which also names any vacant site, and a distance from the defect is from the nearest of that site and its H. r²SCAN and LAK are meta-GGAs, and HSE06 is a screened hybrid. A shift is a core electron's binding energy, as XPS sees it, less its element's mean in the perfect cell. An initial-state shift has no hole, and is that of the depth of r²SCAN's 1s level, for the metals too. A shift with the hole comes from the cost in total energy of taking an electron from one atom's O 1s, In 3d, Ga 2p or Zn 2p shell and out of the cell, while the valence electrons relax, without spin, and the atoms and the other core electrons are held. That cost less the 1s level's depth is set against its mean over eight O, or two atoms of that metal, drawn at random from the perfect cell, and the difference is added to the initial-state shift. A defect's cell is aligned with the perfect one on the levels of the half of the atoms that lie furthest from the defect. The atoms described are any hydroxyl's O, the nearest metal to any H on metal and, where electrons are trapped, the nearby metal or pair of metals whose spheres gain most s electrons in r²SCAN. Beside an H, those must also match the metals that hold the electrons in our DFT code. If that leaves no O or no metal, the most changed one is added, which is that within 4 Å whose 1s level the defect moves most, up or down. In, Ga and Zn count as bonded to O within 2.65, 2.35 and 2.5 Å, and to H within 2.45, 2.2 and 2.25, and H to O within 1.3.", "film's_making": "The film is modelled by 8 cubic, periodic and stoichiometric cells of 174 atoms, with no surface and no hydrogen of their own. A learned potential cooled each from a melt, at 10 K/ps from 1,900 to 700 K, at no pressure. r²SCAN relaxed the cells to zero pressure, though a cube keeps a shear stress of about 1 GPa, and aged them: it put a vacancy (neutral, and +2) or a proton at each O, or a hydride beside each metal atom, relaxed, undid that and relaxed again, and kept any form that was over 0.04 eV lower with no O–O or metal–metal bond. A wider search can still find lower ones. A sputtered or ALD film isn't made so, and its structure may differ.", "known_errors": "An initial-state shift can have the wrong sign beside a defect: in our first 450 or so defects, r²SCAN's hole added 0.4 to 1.0 eV at a hydroxyl, and took 0.3 to 1.0 eV from a metal with trapped electrons, 0.2 ± 0.1 from a hydride's metal and 0.1 ± 0.2 from an O beside a vacancy. Beside a charged defect that was alone, with no free carriers, the shifts would be roughly 0.2 eV higher for each positive charge and lower for each negative one, which can be 100% of them, and that isn't added. The few drawn atoms leave the zero of the shifts with a hole unsure by about 0.04 eV, or 8% of a shift of 0.5 eV. In five defects' cells, a cutoff of 600 eV or four k-points moved r²SCAN's shifts by at most 0.01 eV, or 2% of their mean size. Between gases, such shifts were within about 5% of those of PySCF with all electrons, though each metal had only two or three gases. No larger cell was tried, and no second code has repeated a film.", "lab_check": "Against hydroxyls' measured O 1s shifts in eight crystalline hydroxides and oxyhydroxides, r²SCAN's were 14% (0.16 eV) off on average, mostly too small, which passes our bar of 25%. LAK's and HSE06's were 12% off. In amorphous InGaZnO₄, ZnGa₂O₄ and ZnAl₂O₄, seven separations of O 1s from a metal's line, less the same in that metal's own oxide, were 92% (0.23 eV) off in r²SCAN, which misses that bar, though the sources themselves scatter by 0.1 to 0.3 eV. The shifts of metal–metal bonds in GaSe and InSe had the right sign and were 33% too small, but are too few for a test. No shift at a vacancy or a hydride was checked.", "series": "XPS shifts: added H atoms in amorphous In–Ga–Zn oxide (In:Ga:Zn = 2:3:1)", "cell": {"name": "cell 6, site 116", "atoms_with_no_defect": "In24 Ga36 Zn12 O102", "side_Å": 13.13, "film's_density_g/cm³": 5.81}, "charge": "+1", "hydrogen_is": "a hydroxyl", "atoms_within_4_Å_of_the_defect_or_described_below,_by_their_numbers_in_this_cell,_xyz_in_Å": "H 174: 0.00 0.00 0.00; O 155: 0.08 -0.59 0.77; O 89: 0.18 -0.32 -1.99; Ga 58: 0.59 -2.07 -1.50; In 11: 2.21 -0.98 1.10; In 15: -1.65 -1.98 0.66; O 132: -2.42 -1.21 -1.25; O 118: 3.07 0.48 -0.18; Zn 71: -1.68 -0.24 -2.71; O 134: 2.22 -2.24 -0.63; O 102: 1.61 2.65 0.89; Ga 52: 0.90 1.97 2.41; O 127: 1.64 0.29 2.87; O 130: -0.34 -3.29 -0.37; O 167: -2.63 -0.80 2.02; O 116: -0.89 2.11 2.59; Ga 43: -1.92 0.63 2.93; Ga 38: 1.28 0.22 -3.34; O 135: -0.85 3.37 -1.68; Ga 50: 3.31 2.19 0.37", "about_this_form": ["The film doesn't go back once this defect is undone, so its changes include a lasting rearrangement."], "atoms": [{"line": "O 1s of atom 155", "is": "a hydroxyl's O", "neighbours_(and_how_many_O_each_metal_has)": "In at 2.20 Å (6 O), In at 2.22 Å (6 O); H at 0.974 Å", "from_the_defect_Å": 0.97, "in_the_perfect_film": "Ga at 1.84 Å (4 O), In at 2.20 Å (6 O), In at 2.21 Å (5 O)", "moved_from_there_Å": 0.16, "initial-state_shift_in_r²SCAN_eV": 0.33, "of_which_the_change_from_the_perfect_film_eV": 0.51, "shift_with_the_hole_eV": {"r²SCAN": 0.94, "LAK": 1.08, "HSE06": 0.94}}, {"line": "Ga 2p of atom 52", "is": "the most changed metal within 4 Å", "neighbours": "O at 1.80, 1.81, 1.89 and 1.90 Å; nearest metal Ga at 3.02 Å", "from_the_defect_Å": 3.24, "in_the_perfect_film": "O at 1.82, 1.83, 1.84 and 1.97 Å; nearest metal In at 2.95 Å", "moved_from_there_Å": 1.27, "initial-state_shift_in_r²SCAN_eV": 0.63, "of_which_the_change_from_the_perfect_film_eV": 0.22, "shift_with_the_hole_eV": {"r²SCAN": 0.66, "LAK": 0.66, "HSE06": 0.67}}], "other_atoms_within_4_Å": {"columns": "the atom (and its neighbours), its distance from the defect in Å, its initial-state shift in r²SCAN, and the change in that from the perfect film, in eV", "rows": ["O 89 (Ga2Zn) 2.02 0.24 0.20", "Ga 58 (4 O) 2.63 -0.11 0.11", "In 11 (6 O) 2.66 0.09 0.08", "In 15 (6 O, was 5 O) 2.66 0.03 0.04", "O 132 (In2Zn2) 2.98 -0.44 -0.08", "O 118 (In2Ga) 3.11 0.11 0.11", "Zn 71 (4 O) 3.20 0.26 0.05", "O 134 (InGaZn) 3.21 -0.29 -0.04", "O 102 (Ga2Zn) 3.22 0.65 0.07", "O 127 (In2Ga2) 3.32 1.14 0.38", "O 130 (InGa2Zn, was InGaZn) 3.33 0.02 0.07", "O 167 (InGa2) 3.41 -0.23 -0.01", "O 116 (Ga2Zn) 3.45 0.59 0.06", "Ga 43 (4 O) 3.56 0.10 0.06", "Ga 38 (4 O) 3.59 0.07 0.09", "O 135 (InGa) 3.86 -1.01 -0.01", "Ga 50 (4 O) 3.99 0.11 0.03"]}, "initial-state_shifts_in_r²SCAN_of_the_cell's_101_O_other_than_a_hydroxyl's": {"mean_change_from_the_perfect_film_of_the_10_within_4_Å_eV": 0.08, "greatest_eV": {"here": 1.14, "at_the_same_sites_in_the_perfect_film": 1.09}, "number_over_+0.8_eV": {"here": 2, "at_the_same_sites_in_the_perfect_film": 1}}, "rough_addition_to_the_shifts_beside_the_defect_if_it_were_alone,_with_no_background_or_free_carriers,_as_a_point_charge_in_the_film's_calculated_static_permittivity_eV": 0.2, "mean_seconds_for_one_hole_on_16_vCPUs,_with_the_last_two_starting_from_r²SCAN's_orbitals": {"the start in PBEsol": 312, "r²SCAN": 522, "LAK": 580, "HSE06": 2944}, "run_times": ["r²SCAN ground state, with core levels and field gradients, in VASP, 2 runs (174 to 175 atoms): 508 to 623 s each on 16 vCPUs (Intel Xeon).", "single points with a core hole in r²SCAN, then LAK, then HSE06, in VASP, 2 runs (175 atoms): 4,098 to 4,620 s each on 16 vCPUs (Intel Xeon).", "LAK ground state, with core levels and field gradients, in VASP (175 atoms): 828 s on 16 vCPUs (AMD EPYC).", "HSE06 ground state, with core levels and field gradients, in VASP (175 atoms): 4,245 s on 16 vCPUs (AMD EPYC)."]}